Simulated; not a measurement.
{"formula": "Ba2ScInS5", "space_group": "Cmc2_1", "property": "electric field gradients and quadrupole couplings", "method": {"name": "r²SCAN+rVV10", "program": "dft", "known_error": "In our tests on 74 crystals, 83 quadrupole couplings of various elements lay typically 10% from the measured ones, and within 25% four times in five, though small ones can be far off."}, "notes": ["The gradients are for atoms at rest. Vzz is the tensor's principal value of largest size. A coupling is the size of eQVzz/h, for the isotope's tabulated quadrupole moment Q (Stone, IAEA, INDC(NDS)-0833, 2021). A site's number counts its element's sites in the structure's order.", "Spin–orbit coupling is left out, which can move the gradients at and beside In. In our tests it moved some heavy elements' by next to nothing, and Bi's in Bi₂Se₃ by over half.", "The remaining notes are on the crystal's structure and ground state.", "The gap in r²SCAN+rVV10 is typically 20 to 30% too narrow, by our tests."], "caution": "Some of these results are doubtful; see the notes after them.", "values": {"sites": {"Ba1": {"Vzz_1e21_V_per_m2": -9.89, "asymmetry": 0.11, "isotope": "137Ba", "quadrupole_coupling_size_MHz": 56.4, "highest_NQR_line_MHz": 28.3}, "Ba2": {"Vzz_1e21_V_per_m2": 1.94, "asymmetry": 0.14, "isotope": "137Ba", "quadrupole_coupling_size_MHz": 11.1, "highest_NQR_line_MHz": 5.55}, "Sc": {"Vzz_1e21_V_per_m2": 1.46, "asymmetry": 0.06, "isotope": "45Sc", "quadrupole_coupling_size_MHz": 7.78, "highest_NQR_line_MHz": 1.67}, "In": {"Vzz_1e21_V_per_m2": 11.1, "asymmetry": 0.76, "Vzz_axis": "towards a neighbouring S", "isotope": "115In", "quadrupole_coupling_size_MHz": 207, "highest_NQR_line_MHz": 32.9}, "S1": {"Vzz_1e21_V_per_m2": 7.66, "asymmetry": 0.93, "isotope": "33S", "quadrupole_coupling_size_MHz": 12.9, "highest_NQR_line_MHz": 7.29}, "S2": {"Vzz_1e21_V_per_m2": 2.87, "asymmetry": 0.88, "isotope": "33S", "quadrupole_coupling_size_MHz": 4.82, "highest_NQR_line_MHz": 2.7}, "S3": {"Vzz_1e21_V_per_m2": 4.1, "asymmetry": 0.82, "isotope": "33S", "quadrupole_coupling_size_MHz": 6.89, "highest_NQR_line_MHz": 3.81}, "S4": {"Vzz_1e21_V_per_m2": -1.62, "asymmetry": 0.61, "isotope": "33S", "quadrupole_coupling_size_MHz": 2.72, "highest_NQR_line_MHz": 1.44}, "S5": {"Vzz_1e21_V_per_m2": 11.6, "asymmetry": 0.06, "isotope": "33S", "quadrupole_coupling_size_MHz": 19.5, "highest_NQR_line_MHz": 9.77}}}, "structure": {"cell": {"a": 4.031, "b": 17.85, "c": 12.78}, "sites": [["Ba", "4a", 0, 0.1171, 0], ["Ba", "4a", 0, 0.1361, 0.3744], ["Sc", "4a", 0, 0.2141, 0.6648], ["In", "4a", 0, 0.4469, 0.2399], ["S", "4a", 0, 0.0554, 0.6285], ["S", "4a", 0, 0.2893, 0.0367], ["S", "4a", 0, 0.3112, 0.3048], ["S", "4a", 0, 0.3511, 0.6832], ["S", "4a", 0, 0.4955, 0.9094]], "relaxed_in": "r²SCAN+rVV10", "starting_structure": "a calculated one from the Alexandria database"}, "ground_state": {"method": "r²SCAN+rVV10", "program": "dft", "energy_above_hull_meV_per_atom": 14, "magnetic_order": "none"}, "notes_on_the_results": {"notes": ["By Löwdin's projections, In's p orbital along the axis of Vzz holds 0.50 electrons, and the two across it 0.55 each on average. These counts move charge from anions to cations, so they compare only between sites with like neighbours, and to about 0.03 electron. In our tests an imbalance of under 0.2 electron followed the gradient poorly.", "Where the asymmetry is near 1, Vzz's sign and axis say little."]}, "run_times": {"this_property": ["r²SCAN+rVV10 single point with electric field gradients (18 atoms, 120 k-points): 15 s on 16 vCPUs (AMD EPYC).", "r²SCAN+rVV10 single point (18 atoms, 120 k-points): 24 s on 16 vCPUs (AMD EPYC).", "Together these used 10 vCPU-minutes."]}}